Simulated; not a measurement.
{"formula": "V3GeN", "space_group": "Cmcm", "property": "plasma frequency and Fermi velocity", "method": {"name": "r²SCAN", "program": "The DFT code and BoltzTraP2 26.3.1", "known_error": "In our tests on 28 metals, its plasma frequencies missed the measured ones by 13% in the median and were mostly too high, most of all in the magnets Fe and FeSn, at 1.7 and 2.6 times the measured."}, "notes": ["BoltzTraP2 interpolated the bands from 770 irreducible k-points. The sums over the Fermi surface are at 300 K, without spin–orbit coupling. The plasma frequency is Drude's, unscreened. All electrons are taken to have one mean free path λ, which isn't calculated. Correlations that make electrons heavier are left out."], "structure": {"cell": {"a": 3.031, "b": 10.037, "c": 7.709}, "sites": [["V", "4c", 0, 0.0358, 0.25], ["V", "8f", 0, 0.3734, 0.0459], ["Ge", "4c", 0, 0.742, 0.25], ["N", "4a", 0, 0, 0]], "relaxed_in": "r²SCAN", "starting_structure": "a calculated one from the Materials Project"}, "values": {"plasma_frequency_eV": 3.5, "rms_fermi_velocity_1e5_m_per_s": 2.67, "resistivity_times_mean_free_path_1e-16_ohm_m2": 12.1, "lowest_plasma_frequency_eV": 3.34, "highest_plasma_frequency_eV": 3.65, "resistivity_times_mean_free_path_along_best_axis_1e-16_ohm_m2": 11.2, "resistivity_times_mean_free_path_along_worst_axis_1e-16_ohm_m2": 13.2}, "ground_state": {"method": "r²SCAN", "program": "dft", "energy_above_hull_meV_per_atom": 15, "magnetic_order": "none"}, "notes_on_the_results": {"notes": ["The plasma frequency is 3.65 eV along c, 3.51 along a and 3.34 along b, with a root mean square of 3.50.", "The resistivity times λ is 11.2 × 10⁻¹⁶ Ω m² along c, 12.0 along a and 13.2 along b, with a harmonic mean of 12.1."]}, "run_times": {"this_property": ["r²SCAN single point with band energies, 5 runs (10 atoms, 432 k-points): from 10 s (bands at 320 k-points) to 40 s (bands at 770 k-points) on 16 vCPUs, summing to 90 s.", "BoltzTraP2, band interpolation and Boltzmann transport, 3 runs (10 atoms, 8 bands): from 5 s (120 irreducible k-points) to 7 s (770 irreducible k-points) on 4 vCPUs (AMD EPYC), summing to 18 s.", "Together these used 25 vCPU-minutes."]}}